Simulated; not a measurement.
{"formula": "Zr(PO4)F", "space_group": "C2/c", "property": "point defect", "of": {"defect": "Al on Zr's site"}, "method": {"name": "r²SCAN supercell at one k-point, searched from several starting structures in PBEsol, corrected for its size, and set against HSE06's band edges", "program": "VASP 6.6.1, with our DFT code for the band edges and the permittivity, and pydefect 0.10.1 for the correction", "known_error": "Twenty-four acceptors' levels were 0.26 eV from measured ones on average, and mostly too deep, and localised holes were up to 0.8 eV too deep; formation energies were 0.5 eV off for Schottky and Frenkel pairs, nearly all in halides, and a like calculation of neutral oxygen vacancies was 0.8 eV off."}, "notes": ["Charges from +1 to −1 were calculated, in a supercell of 70 atoms whose images lie 10.7 Å apart. There, at one mean-value k-point, away from Γ, VASP relaxed eight defect structures with PBEsol, and then, with r²SCAN, the best at each charge that the defect held. A relaxation stops, often at its first step in the second functional, once it is predicted to gain under 4 meV more in the first or 8 meV in the second, and that gain is counted. One that runs out of steps may have up to 50 meV left. The size correction (after Kumagai and Oba) uses a static permittivity of 7.9 to 10.6 by axis.", "The remaining notes are on the crystal's structure and ground state.", "The gap in r²SCAN is typically 20 to 30% too narrow, by our tests."], "caution": "Some of these results are doubtful; see the notes after them.", "values": {"host_band_gap_eV": 6.13, "stable_charges": [0, -1], "further_charges_may_be_stable": true, "transition_levels": [{"charges": "0/-1", "above_valence_band_eV": 1.83, "below_conduction_band_eV": 4.3, "kind": "hole localised at the defect"}], "formation_energy_with_fermi_level_at_valence_band_top_eV": {"0": 1.91, "-1": 3.74}, "formation_energy_with_fermi_level_in_mid_gap_eV": 0.67, "growth_for_these_energies": {"favours_the_defect": "most", "chemical_potentials_from_elements_at_0_K_eV": {"Al": -7.33, "Zr": -9.36}, "in_equilibrium_with": ["the phases into which the crystal would decompose, in its place", "O₂ gas at 1000 K and 1 bar", "solid ZrF₄ from the Materials Project", "solid ZrP₂O₇ (structure by analogy)", "solid Zr₂O(PO₄)₂ from the Materials Project", "solid AlF₃ from the Materials Project"]}, "unpaired_electrons": {"0": 1, "-1": 0}, "capture_of_a_carrier": {"charge_before": 0, "captures": "electron", "zero_phonon_line_eV": 4.3, "relaxation_energy_eV": 1.59, "mean_phonon_energy_meV": 87, "huang_rhys_factor": 18.2, "classical_barrier_to_nonradiative_capture_eV": 1.16, "emission_peak_if_radiative_eV": 2.71, "emission_width_at_300_K_eV": 0.91}}, "structure": {"cell": {"a": 7.717, "b": 7.373, "c": 7.715, "beta": 117.81}, "sites": [["Zr", "4c", 0.25, 0.25, 0], ["P", "4e", 0, 0.1303, 0.25], ["O", "8f", 0.0978, 0.2494, 0.1585], ["O", "8f", 0.1553, 0.0084, 0.408], ["F", "4e", 0, 0.6632, 0.25]], "relaxed_in": "r²SCAN", "starting_structure": "a guess, made by putting other elements into another crystal's structure, and relaxing or resizing it with learned potentials"}, "ground_state": {"method": "r²SCAN", "program": "our DFT code", "energy_above_hull_meV_per_atom": 7, "magnetic_order": "none"}, "notes_on_the_results": {"notes": ["Aligned by the mean electrostatic potential, HSE06's valence-band top lies 0.80 eV below r²SCAN's, and its conduction-band bottom 0.42 eV above r²SCAN's, whose gap is 4.91 eV with the supercell's settings. Unless it is said below, a deep level stays put while those edges move, so its depth changes by that edge's shift.", "At the level (0/−1) the hole is localised on a single O (one with 1 Al and 1 P neighbours). Its energy is taken from the orbital that it empties, in the distorted cell with that orbital filled, since r²SCAN would spread it out, and moves with the valence-band top from r²SCAN to HSE06. It isn't known whether the defect can turn positive, since no starting structure put a second hole into the first one's distortion.", "At a charge of −1, it has 4 O at 1.85 to 1.92 Å and 2 F at 1.93 Å, where Zr had 4 O at 2.05 Å and 2 F at 2.09 Å. At a charge of 0 the defect has the localised hole. 75% of its orbital is on one O, with 10% on another O nearby. The first O's bond to P, of 1.51 Å, lengthens by 0.09 Å, and its bond to Al, of 1.92 Å, lengthens by 0.26 Å.", "These energies put the crystal 7 meV per atom above its competing phases of other formulas, which is within the functional's error, so it is taken as level with them, which narrows the chemical potentials' range or fixes them.", "At a charge of 0 the defect can capture an electron from the conduction-band bottom, which frees 4.30 eV. The atoms then move, by 2.7 amu^½ Å in mass-weighted distance, and give 1.59 eV to phonons, so the emission peaks at 2.71 eV. Of that relaxation, 0.43 eV is the correction for the cell's size, mostly for the ions' polarisation beyond it. The motion and its forces are only those within the cell. By the forces that set off that motion, the phonons' mean energy is 87 meV, and so the Huang–Rhys factor is 18. That makes the band 0.88 eV wide at half its height in the cold, and 0.91 eV at 300 K. The two states' parabolas cross 1.2 eV up, which is the classical barrier to capture without light. Any error in HSE06's gap passes into these energies. Stiff modes rule the phonons' mean energy, so the Huang–Rhys factor is a lower bound. The electron is taken from its band's edge, though by this method it first traps itself in this crystal, by 0.76 eV, which would lower the zero-phonon line by as much. In our tests in GaN, this method's emission peaks were 0.15 to 0.9 eV too low.", "By this method a hole also traps itself in the perfect crystal, by 0.98 eV, so no more than the rest of its depth binds it to the defect.", "F₂ and O₂ are taken as no richer than at 1000 K and 1 bar, and all else is at 0 K. With the Fermi level less than 2.40 eV below the conduction-band bottom its energy is below zero, so it would form until it had pushed the Fermi level back.", "Only the nearest neighbours are listed, so longer bonds may be left out. HSE06 often makes so wide a gap too narrow, by a few tenths of an eV or, in the widest, by over 2 eV, so levels may lie further from one edge or both than is given, and one just inside the true gap may be missed. The edges' error also passes into the formation energies of charged states, and of those with a shallow or localised carrier."]}, "run_times": {"this_property": ["Our DFT code, r²SCAN single point (14 atoms, 45 k-points): 8 s on 4 vCPUs (Intel Xeon).", "Our DFT code, HSE06 single point with band energies (14 atoms, 45 k-points, bands at 5 k-points): 53 s on 16 vCPUs (Intel Xeon).", "Our DFT code, r²SCAN single point with band energies (14 atoms, 96 k-points, bands at 4 k-points): 11 s on 4 vCPUs (Intel Xeon).", "Our DFT code, r²SCAN DFPT Γ-point phonons, permittivity and Born charges with their ground state (14 atoms, 45 k-points, further k-points of its own for the field's response): 35 s on 16 vCPUs (Intel Xeon).", "pydefect, finite-size charge corrections, 18 runs: 2 to 3 s each on 4 vCPUs, summing to 47 s.", "Its runs, timed or not, include those on the perfect crystal, and any on an element, but not those behind its hull of competing phases."]}}